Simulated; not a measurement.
{"material": "amorphous Si₅₃Ba₃₈Y₉ oxide", "family": "silicate glasses and oxynitrides", "design": {"base": "Si", "second": "Y", "second_percent": 9, "third": "Ba", "third_percent": 38, "fourth": null, "fourth_percent": 0, "nitrogen": 0}, "nominal_atomic_percent": {"Ba": 14.76, "O": 61.17, "Si": 20.58, "Y": 3.5}, "method": "One cell of this glass, which learned potentials quenched from the melt and DFT then relaxed. One cell's values scatter about the glass's. Springs kept the hot anions from pairing. So fast a quench leaves more disorder than a real glass has, and the composition may really crystallise or unmix. VASP then calculated the cells in r²SCAN+rVV10 at one k-point, without spin. A cell counts as relaxed if no force is over 0.15 eV/Å. A learned potential proposes how the ions follow a strain or a field, and directions in which it slides are pinned. That can leave one cell's modulus a fifth too high. The moduli are Voigt's averages, an upper bound. Neighbours are counted within 1.32 times the cation's usual distance to its three nearest anions, and their means are over the cations. The mean bond length averages each kind of bond's median. The formation energy is from the elements' crystals and molecules, whose runs had their own cutoff and k-meshes, with no correction. The electrons' responses are plain r²SCAN's. The spectrum is of independent electrons on a finer mesh, with the empty bands raised by HSE06's shift. Tauc's line is fitted where α is 30,000 to 200,000 per cm, and no gap is given where it ends well below the cells' lowest transitions. The index is at 633 nm, from ε∞ in a finite field, with that spectrum's dispersion.", "check_against_measurements": {"summary": "Against measurements on dense films and bulk glasses of oxides and oxynitrides, this method's mean error, and its root-mean-square error in a change, were: density 1% low and 5% (45 cases); Young's modulus 18% low and 21% (29 cases); index 1% high and 3% (34 cases); dielectric constant κ 3% low and 37% (76 cases); Tauc gap 13% low and 23% (31 cases, and 1 with no value). Over amorphous materials of all sorts, they were 1% high and 2% for 50 bond lengths, and 1% high and 13% for 53 coordination numbers. No formation energy or thermal conductivity was compared.", "properties": {"density": {"bar": "met", "least_change_taken_as_resolved": "12%"}, "Young's modulus": {"bar": "missed, with an error in a change of 21% (23% among films), against a bar of 11% and 64% for predicting no change", "least_change_taken_as_resolved": "26%"}, "refractive index": {"bar": "missed, with an error in a change of 4.1% among films, against a bar of 3.5% and 19% for predicting no change", "least_change_taken_as_resolved": "7%"}, "dielectric constant κ": {"bar": "missed, with an error in a change of 37% (45% among films), against a bar of 15% and 90% for predicting no change", "least_change_taken_as_resolved": "57%"}, "Tauc gap": {"bar": "missed, with an error in a change of 23%, against a bar of 9% and 39% for predicting no change", "least_change_taken_as_resolved": "26%"}, "mean bond length": {"bar": "missed, with an error in a change of 2.7% among films, against a bar of 2% and 22% for predicting no change", "least_change_taken_as_resolved": "4%"}, "mean coordination number": {"bar": "missed, with an error in a change of 13% (15% among films), against a bar of 10% and 69% for predicting no change", "least_change_taken_as_resolved": "17%"}}}, "atoms_in_the_cell": {"Ba": 15, "O": 63, "Si": 21, "Y": 4}, "density_g_per_cm3": 4.138, "youngs_modulus_gpa": 66.984, "mean_coordination": 5.9, "mean_bond_length_angstrom": 2.347, "formation_energy_ev_per_atom": -3.273, "static_dielectric_constant": 11.439, "refractive_index": 1.687, "tauc_gap_ev": 6.373, "bulk_modulus_gpa": 49.804, "shear_modulus_gpa": 26.251, "electronic_dielectric_constant": 2.796, "hse06_gap_between_levels_at_gamma_ev": 5.584, "failures": [], "structure_from_the_learned_potential": {"cubic_cell_side_angstrom": 11.801, "positions_angstrom": {"Ba": [[0.386, 8.939, 7.591], [4.795, 8.039, 7.768], [7.934, 7.155, 10.316], [8.303, 1.175, 4.071], [6.734, 4.065, 7.533], [8.238, 10.855, 7.301], [2.574, 4.239, 9.409], [8.141, 8.933, 3.596], [6.642, 5.007, 1.207], [11.551, 4.946, 5.595], [6.571, 11.717, 11.011], [3.348, 6.318, 1.947], [9.486, 2.654, 11.246], [1.697, 1.548, 6.277], [2.703, 11.224, 10.107]], "O": [[0.16, 0.8, 10.519], [10.821, 9.648, 3.342], [10.549, 10.753, 9.244], [1.824, 6.442, 11.005], [5.374, 1.618, 6.949], [0.079, 1.65, 1.166], [11.677, 7.584, 0.974], [1.06, 5.593, 3.308], [11.139, 0.527, 3.396], [6.849, 3.944, 4.571], [2.914, 8.933, 5.967], [2.562, 8.306, 9.107], [0.467, 2.938, 3.406], [9.639, 5.047, 10.003], [10.771, 7.578, 10.358], [8.886, 4.424, 3.168], [2.37, 1.589, 11.566], [3.391, 8.444, 11.696], [3.19, 1.741, 8.519], [9.129, 5.745, 0.802], [5.494, 1.78, 4.369], [2.062, 3.936, 1.526], [6.48, 4.672, 10.135], [10.1, 6.62, 3.261], [0.367, 3.392, 10.981], [10.476, 1.499, 8.494], [9.877, 6.497, 7.639], [10.353, 9.787, 11.749], [0.106, 5.253, 8.758], [11.172, 4.594, 1.662], [8.64, 8.367, 6.139], [1.024, 9.103, 10.983], [2.055, 4.25, 6.528], [9.709, 11.096, 5.196], [7.052, 11.064, 2.416], [2.023, 0.821, 2.925], [4.392, 3.984, 5.384], [9.088, 0.228, 11.045], [4.821, 3.764, 2.757], [4.996, 11.586, 8.889], [5.495, 9.821, 0.678], [6.527, 11.453, 5.53], [9.726, 3.909, 7.689], [7.068, 6.396, 3.455], [4.224, 5.422, 7.562], [3.794, 0.092, 5.535], [5.658, 2.289, 9.383], [11.044, 2.384, 6.031], [8.516, 5.66, 5.624], [0.75, 7.43, 5.456], [7.232, 6.706, 7.718], [6.99, 2.55, 11.646], [8.476, 1.804, 6.754], [4.533, 3.499, 11.556], [4.872, 0.431, 1.344], [0.681, 10.792, 5.09], [3.256, 6.359, 5.254], [5.557, 7.161, 0.667], [5.575, 8.541, 10.161], [2.303, 8.236, 3.543], [8.274, 9.768, 9.966], [4.565, 10.197, 3.119], [0.871, 11.633, 8.154]], "Si": [[3.424, 5.016, 6.228], [5.499, 10.869, 2.014], [5.063, 8.463, 11.667], [5.328, 3.396, 4.224], [2.318, 7.704, 5.111], [5.295, 0.653, 5.597], [0.817, 1.947, 11.524], [0.534, 1.403, 2.73], [8.507, 6.914, 6.768], [11.36, 8.543, 11.501], [11.059, 10.925, 4.328], [9.927, 2.337, 7.152], [9.82, 5.445, 2.207], [5.896, 3.283, 10.697], [9.519, 10.572, 10.564], [2.215, 7.967, 10.634], [11.451, 0.316, 9.048], [4.722, 1.298, 8.425], [7.828, 5.236, 4.207], [10.329, 5.176, 8.56], [0.815, 4.251, 2.467]], "Y": [[11.497, 5.633, 11.215], [3.666, 2.234, 1.416], [0.093, 7.806, 3.156], [2.787, 10.535, 4.204]]}}, "structure_relaxed_by_dft": {"cubic_cell_side_angstrom": 11.722, "positions_angstrom": {"Ba": [[0.344, 8.629, 7.767], [4.783, 8.068, 7.74], [7.866, 7.09, 10.298], [8.27, 1.257, 3.995], [6.677, 4.021, 7.477], [8.153, 10.849, 7.267], [2.569, 4.207, 9.41], [7.967, 8.992, 3.604], [6.623, 4.865, 1.198], [11.426, 4.924, 5.486], [6.488, 11.443, 10.871], [3.379, 6.254, 2.005], [9.263, 2.685, 10.811], [1.654, 1.542, 6.257], [2.742, 11.157, 10.089]], "O": [[0.119, 0.774, 10.42], [10.652, 9.6, 3.341], [10.514, 10.622, 9.104], [1.846, 6.417, 11.115], [5.4, 1.598, 6.851], [0.036, 1.657, 1.134], [11.515, 7.58, 1.015], [1.084, 5.582, 3.269], [11.022, 0.543, 3.338], [6.73, 3.932, 4.54], [2.916, 8.869, 5.974], [2.598, 8.195, 9.161], [0.497, 2.93, 3.381], [9.616, 5.141, 9.914], [10.77, 7.627, 10.262], [8.769, 4.399, 3.146], [2.304, 1.655, 11.419], [3.424, 8.447, 0.032], [3.219, 1.749, 8.445], [9.066, 5.762, 0.81], [5.421, 1.735, 4.266], [2.048, 3.918, 1.457], [6.698, 4.409, 10.117], [10.042, 6.544, 3.314], [0.249, 3.392, 10.85], [10.532, 1.438, 8.29], [9.849, 6.511, 7.527], [10.301, 9.826, 11.666], [0.188, 5.406, 8.724], [11.086, 4.571, 1.667], [8.479, 8.343, 6.094], [1.078, 9.091, 11.028], [1.976, 4.239, 6.544], [9.613, 11.101, 5.193], [7.0, 11.209, 2.4], [2.005, 0.807, 2.846], [4.256, 3.878, 5.344], [8.963, 0.239, 10.75], [4.729, 3.738, 2.711], [4.965, 11.413, 8.695], [5.675, 9.579, 0.883], [6.492, 11.335, 5.429], [9.809, 3.896, 7.684], [6.957, 6.39, 3.44], [4.217, 5.364, 7.53], [3.743, 0.101, 5.526], [5.702, 2.129, 9.325], [10.879, 2.394, 5.824], [8.404, 5.614, 5.613], [0.731, 7.383, 5.46], [7.191, 6.646, 7.74], [6.876, 2.326, 11.705], [8.375, 1.877, 6.793], [4.517, 3.459, 11.408], [4.693, 0.273, 1.176], [0.666, 10.762, 5.016], [3.227, 6.298, 5.23], [5.548, 6.963, 0.49], [5.533, 8.675, 10.138], [2.285, 8.199, 3.545], [8.259, 9.607, 9.85], [4.607, 10.18, 3.198], [0.987, 11.465, 8.122]], "Si": [[3.367, 4.962, 6.219], [5.478, 10.821, 2.024], [5.085, 8.391, 11.642], [5.224, 3.351, 4.182], [2.301, 7.656, 5.115], [5.262, 0.619, 5.511], [0.733, 1.957, 11.403], [0.512, 1.403, 2.685], [8.418, 6.89, 6.734], [11.296, 8.561, 11.465], [10.942, 10.886, 4.303], [9.88, 2.346, 7.053], [9.743, 5.416, 2.213], [5.912, 3.101, 10.655], [9.468, 10.488, 10.41], [2.255, 7.926, 10.703], [11.441, 0.25, 8.931], [4.727, 1.235, 8.307], [7.715, 5.224, 4.188], [10.341, 5.237, 8.49], [0.827, 4.238, 2.431]], "Y": [[11.412, 5.644, 11.188], [3.625, 2.184, 1.356], [0.064, 7.797, 3.189], [2.754, 10.463, 4.19]]}}, "run_times": ["melt and quench on the learned potential PET-MAD-S 1.6 (with VASP's single points, to correct its pressure), 6 runs (98 to 103 atoms): 4,387 to 6,146 s each on 4 vCPUs (AMD EPYC, Intel Xeon).", "r²SCAN+rVV10 relaxation in VASP, 6 runs (98 to 103 atoms): 781 to 2,326 s each on 16 vCPUs (AMD EPYC, Intel Xeon).", "r²SCAN response to a field in VASP, 4 runs (98 to 103 atoms): 1,002 to 2,600 s each on 16 vCPUs (AMD EPYC, Intel Xeon).", "r²SCAN+rVV10 force constants in VASP, 4 runs (98 to 103 atoms): 549 to 918 s each on 16 vCPUs (AMD EPYC).", "r²SCAN+rVV10 elastic constants in VASP, 5 runs (98 to 103 atoms): 1,141 to 1,576 s each on 16 vCPUs (AMD EPYC).", "HSE06 levels in VASP, 4 runs (98 to 103 atoms): 192 to 319 s each on 16 vCPUs (AMD EPYC, Intel Xeon).", "r²SCAN optical spectrum in VASP, 4 runs (98 to 103 atoms): 652 to 1,173 s each on 16 vCPUs (AMD EPYC).", "r²SCAN+rVV10 elastic constants in VASP, with no result: 1,706 s on 16 vCPUs (AMD EPYC)."]}